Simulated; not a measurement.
{"formula": "ZnS", "space_group": "P6_3mc", "property": "surface energy and band edges", "of": {"face": "(1 1 -2 0)", "termination": "ZnS, with ZnS at 1.90 Å beneath it as cut"}, "method": {"name": "r²SCAN on a slab, with HSE06 for the band edges that are marked so", "program": "dft", "known_error": "In our tests on ten faces, ionisation energies were on average 0.4 eV off in HSE06 and 0.8 in r²SCAN, and up to 1.1 and 1.7 too low (MgO), and seven faces' affinities 0.3 and 0.4 eV off on average, and up to 0.9 and 1.2; the surface energy is untested."}, "notes": ["The cut breaks 9.7 Zn–S (2.33 Å) bonds per nm², for the two new faces together.", "The slab is bare and stoichiometric. A learned potential (PET-OMat) chose its cut and starting positions, from which r²SCAN relaxed it, with its middle held. A reconstruction may have been missed.", "The remaining notes are on the crystal's structure and ground state.", "The gap in r²SCAN is typically 20 to 30% too narrow, by our tests."], "values": {"surface_energy_J_per_m2": 0.5, "ionisation_energy_eV": 6.3, "electron_affinity_eV": 3.52, "ionisation_energy_hse06_eV": 6.74, "electron_affinity_hse06_eV": 3.3, "gap_at_face_eV": 2.78, "tensile_surface_stress_averaged_over_directions_N_per_m": 0.2, "outer_atoms_move_out_from_slab_middle_A": {"Zn": -0.43, "S": 0.12}}, "measured": ["Measured on ZnS (cubic, F-43m): electron affinity 3.9 eV (298 K).", "Measured on ZnS (phase not stated): electron affinity 3.9 eV (300 K).", "Measured on ZnS (phase not stated): ionisation energy 7.5 eV (photothreshold).", "Measured on ZnS (phase not stated): ionisation energy 7.5 eV."], "structure": {"cell": {"a": 3.806, "c": 6.245}, "sites": [["Zn", "2b", "1/3", "2/3", 0], ["S", "2b", "1/3", "2/3", 0.3743]], "relaxed_in": "r²SCAN", "starting_structure": "a measured one from the Crystallography Open Database", "slab": {"atoms": 40, "thickness_A": 19.0, "surface_cell": {"a": 6.24, "b": 6.59, "gamma": 90.0}}}, "ground_state": {"method": "r²SCAN", "program": "dft", "energy_above_hull_meV_per_atom": 0, "magnetic_order": "none"}, "run_times": {"this_property": ["The learned potential PET-OMat, first guess at the structure, which DFT may not use (4 atoms): 9 s on 4 vCPUs (AMD EPYC).", "The learned potential PET-OMat, screening and relaxations of candidate slabs, 3 runs (at most 128 atoms): from 19 s (1 face) to 78 s (12 faces) on 16 vCPUs (Intel Xeon), summing to 2.1 min.", "r²SCAN relaxation in a fixed cell, 6 runs (cell with vacuum): from 10 s (20 atoms, 15 k-points, 3 steps) to 29 s (56 atoms, 6 k-points, 4 steps) on 16 vCPUs (AMD EPYC), summing to 97 s.", "r²SCAN single point, 10 runs: from 7 s (4 atoms, 192 k-points) to 48 s (28 atoms, 16 k-points, cell with vacuum) on 4 vCPUs, summing to 4.3 min.", "r²SCAN single point, 2 runs (cell with vacuum): 22 s (40 atoms, 16 k-points) and 28 s (56 atoms, 8 k-points) on 16 vCPUs (AMD EPYC).", "r²SCAN single point with band energies, 3 runs (cell with vacuum): from 35 s (28 atoms, 24 k-points, bands at 26 k-points) to 58 s (56 atoms, 8 k-points, bands at 14 k-points) on 16 vCPUs (AMD EPYC), summing to 2.1 min.", "r²SCAN single point with band energies (4 atoms, 144 k-points, bands at 1 k-point): 6 s on 4 vCPUs (AMD EPYC).", "HSE06 single point (4 atoms, 144 k-points): 11 s on 16 vCPUs (Intel Xeon).", "HSE06 single point, 3 runs (cell with vacuum): from 2.0 min (20 atoms, 8 k-points) to 6.7 min (36 atoms, 4 k-points) on 16 vCPUs (AMD EPYC), summing to 11 min.", "Together these used 5.1 vCPU-hours.", "These runs were for 3 cuts of its faces together."]}}